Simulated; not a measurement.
{"formula": "W4Cr", "space_group": "I4/m", "property": "Bader charges", "method": {"name": "r²SCAN, with Bader's analysis of the density", "program": "our DFT code", "known_error": "In our tests on over 100 crystals, our DFT code's and VASP's mean charges of an element differed by 0.01 e in the median, and by about 0.3 e at most, in perchlorates, where our DFT code's match a calculation with all the electrons."}, "notes": ["A Bader charge is not an oxidation state: in a salt it's usually smaller, and in an alloy it also counts how the atoms share the space.", "Our own script averages the atoms' charges, and gives any maximum of the density on a bond between two like atoms of a non-metal or metalloid to those atoms.", "Electrons between the atoms, as in an electride, count as an atom's unless the density has a maximum there.", "The values leave out spin–orbit coupling.", "The remaining notes are on the crystal's structure and ground state.", "r²SCAN puts the magnetic metals Cr, Fe and Co too low in energy beside many of their compounds, so one that has been made can seem unstable, most of all where that element is among its competing phases."], "structure": {"cell": {"a": 6.957, "c": 3.118}, "sites": [["W", "8h", 0.2045, 0.4013, 0], ["Cr", "2a", 0, 0, 0]], "relaxed_in": "r²SCAN", "starting_structure": "a calculated one from the Alexandria database"}, "values": {"mean_charges_e": {"W": -0.09, "Cr": 0.34}, "mean_basin_volumes_Å3": {"W": 16.1, "Cr": 11.1}}, "ground_state": {"method": "r²SCAN", "program": "our DFT code", "energy_above_hull_meV_per_atom": 104, "magnetic_order": "none"}, "run_times": {"this_property": ["Our DFT code, r²SCAN single point with Bader charges (5 atoms, 1,296 k-points): 30 s on 4 vCPUs (AMD EPYC)."]}}